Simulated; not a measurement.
{"formula": "La2Pt4Ge3As", "space_group": "P-4m2", "property": "orbital make-up of the electronic states", "method": {"name": "r²SCAN, with Löwdin's projections of the states", "program": "our DFT code", "known_error": "In our tests on 61 crystals, our DFT code and VASP agreed within 0.05 eV on a centre and 1 point on a share nine times in ten, but another choice of orbitals often changes a share by 10 to 60% of itself, and typically moves a centre by 0.1 eV, or by 0.3 for an early metal's d and 0.7 for a metal's p."}, "notes": ["Our DFT code projects the states on free atoms' orbitals, made orthogonal by Löwdin's method, and our own script averages over energy, so counts and shares are approximate.", "A shell's centre is the mean energy of the middle 80% of its filled states, over all its element's atoms, and its marks are the means around their 10% and 90% points. Its count includes its share of the bonds, so a formally empty shell has one too.", "Energies are from the Fermi level, and states are counted down to −12 eV, or −17 for La 5d, Ge 4s, Ge 4p, As 4s and As 4p. A shell may have gaps between its marks, so its centre is a mean and needn't be a level. Weight in a distant band can pull a mark far out, and the centre too.", "Densities of states are of both spins, and are converged to about 5%, except beside narrow peaks and in dips. Those at the Fermi level are averaged over about 0.1 eV, so beside a steep edge they take in its tail.", "The rest of the states lies in shells that aren't named, such as most elements' outer s, or in no orbital, as between the atoms. Most metals' empty p shells aren't projected on, so their neighbours' counts and shares take in part of that weight.", "The d shell of La is wide enough to take in part of the neighbours' states, so its weight in the filled states and at the Fermi level can be too high.", "The f shell of La is empty in the free atom, so its count is mixed in from other states, and its weight in the filled states and at the Fermi level depends much on the projection.", "These states are calculated without spin–orbit coupling, which would split Pt 5d."], "values": {"filled_shells": {"La 5d": {"electrons_per_atom": 2.1, "centre_eV": -2.91, "lower_mark_eV": -8.4, "upper_mark_eV": -0.3}, "La 4f": {"electrons_per_atom": 0.2, "centre_eV": -2.18, "lower_mark_eV": -5.5, "upper_mark_eV": -0.2}, "Pt 5d": {"electrons_per_atom": 8.9, "centre_eV": -3.87, "lower_mark_eV": -5.8, "upper_mark_eV": -1.9}, "Ge 4s": {"electrons_per_atom": 1.4, "centre_eV": -9.17, "lower_mark_eV": -10.5, "upper_mark_eV": -2.6}, "Ge 4p": {"electrons_per_atom": 2.8, "centre_eV": -3.77, "lower_mark_eV": -6.3, "upper_mark_eV": -0.6}, "As 4s": {"electrons_per_atom": 1.6, "centre_eV": -11.85, "lower_mark_eV": -13.1, "upper_mark_eV": -4.1}, "As 4p": {"electrons_per_atom": 3.4, "centre_eV": -4.56, "lower_mark_eV": -7.3, "upper_mark_eV": -1.2}}, "states_at_the_fermi_level_per_eV_per_atom": 0.61, "mean_states_per_eV_per_atom_in_ranges_from_the_fermi_level": {"−1.5 to 0 eV": 0.47, "−0.3 to 0 eV": 0.52, "0 to 0.3 eV": 0.53, "0 to 1.5 eV": 0.38}, "shares_at_the_fermi_level_percent": {"Pt 5d": 27, "La 5d": 27, "Ge 4p": 25, "As 4p": 5, "La 4f": 4, "Ge 4s": 4, "As 4s": 2, "the rest": 8}, "states_at_the_fermi_level_per_eV_per_atom_of_its_element": {"La 5d": 0.8, "La 4f": 0.13, "Pt 5d": 0.4, "Ge 4s": 0.074, "Ge 4p": 0.5, "As 4s": 0.12, "As 4p": 0.3}}, "structure": {"cell": {"a": 4.451, "c": 9.89}, "sites": [["La", "2g", 0, 0.5, 0.2527], ["Pt", "1a", 0, 0, 0], ["Pt", "1b", 0.5, 0.5, 0], ["Pt", "2g", 0, 0.5, 0.6207], ["Ge", "1c", 0.5, 0.5, 0.5], ["Ge", "2g", 0, 0.5, 0.8728], ["As", "1d", 0, 0, 0.5]], "relaxed_in": "r²SCAN", "starting_structure": "a calculated one from the Alexandria database"}, "ground_state": {"method": "r²SCAN", "program": "our DFT code", "energy_above_hull_meV_per_atom": 36, "magnetic_order": "none"}, "notes_on_the_results": {"notes": ["Within 1.5 eV of the Fermi level the density of states, per eV and atom and averaged over about 0.1 eV, is highest (0.66) at −0.65 eV. Within 1.5 eV of the Fermi level it is lowest (0.28) at +0.65 eV."]}, "run_times": {"this_property": ["Our DFT code, r²SCAN single point with density of states (10 atoms, 256 k-points, 1,575-point k-mesh for the density of states): 36 s on 16 vCPUs (AMD EPYC)."]}}